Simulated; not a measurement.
{"formula": "Sr3Ga3NbSi2O14", "space_group": "P321", "property": "lattice thermal conductivity", "of": {"temperature_K": 600}, "method": {"name": "the phonons' Boltzmann equation with three-phonon, four-phonon and isotope scattering, and wave-like tunnelling between branches, on forces from r²SCAN", "program": "The DFT code, phono3py 4.13 and FourPhonon 1.3, with our own scripts for the force constants", "known_error": "In our test of r²SCAN near 300 K on 7 crystals with such strongly damped phonons, it was typically a factor of 1.4 from the measured value, and mostly too low."}, "notes": ["The crystal is taken as perfectly ordered, and any mixing of its elements on one kind of site, as in a solid solution, would usually lower the conductivity, and greatly if their masses differ widely.", "The conductivity is a mean over directions, for the perfect lattice as it is at 0 K, whether or not that survives to this temperature.", "The force constants were fitted to the forces in 62 randomly displaced supercells, with Born charges found by perturbation theory with r²SCAN.", "The strongest bonds set the cubic forces' share, which says little of a loosely held atom.", "The carriers' medians are weighted by the heat that each mode carries, and that of the free path needn't be the product of the other two. These medians follow whichever modes still carry the heat, so more scattering can raise them.", "Branches are counted from the lowest at each wavevector.", "The phonons' mesh has 225 wavevectors, and a listed mode's share of the heat is that of all its equivalent wavevectors together. The modes nearest Γ also stand for the longer waves that the mesh misses, so their shares, and those of the lowest frequencies, depend on the mesh. The four-phonon rates are sampled at random, so the lifetime and share of a mode that is scattered mostly that way can be far off.", "Tunnelling between branches is in the conductivity, and is left out of the shares of the heat and of the medians.", "An element's sites are numbered in the order in which the structure lists them.", "Wavevectors q are in the reciprocal axes of the conventional cell.", "The remaining notes are on the crystal's structure and ground state.", "In a wide-gap oxide of Ti, V, Nb, Ta, Mo or W, the gap in r²SCAN is typically 0 to 15% below the measured edge of absorption, by our tests."], "caution": "Some of these results are doubtful; see the notes after them.", "values": {"conductivity_W_per_m_K": 1.3, "conductivity_by_axis_W_per_m_K": {"a": 1.2, "b": 1.2, "c": 1.5}, "isotopically_pure_conductivity_W_per_m_K": 1.3, "conductivity_in_100_nm_grains_W_per_m_K": 1.2, "conductivity_by_axis_within_one_100_nm_grain_W_per_m_K": {"a": 1.1, "b": 1.1, "c": 1.4}, "frequency_below_which_heat_is_carried_in_100_nm_grains_cm-1": {"50%": 61, "90%": 336}, "percent_of_heat_by_the_lowest_three_branches_in_100_nm_grains": 59, "lattice_thermal_diffusivity_mm2_per_s": 0.45, "isochoric_heat_capacity_MJ_per_m3_K": 2.84, "heat_carriers": {"median_free_path_nm": 3.2, "median_speed_km_per_s": 2.7, "median_lifetime_ps": 1.5, "percent_of_heat_capacity_that_carries_half_the_heat": 0.65}, "frequency_below_which_heat_is_carried_cm-1": {"50%": 56, "90%": 319}, "percent_of_heat_by_frequency_cm-1": {"0 to 100": 67, "100 to 200": 13, "200 to 300": 8, "300 to 400": 3, "400 to 500": 1, "500 to 600": 3, "over 600": 4}, "percent_of_heat_by_branch": {"1": 22, "2": 32, "3": 8, "4": 2, "5": 2, "6": 1, "7 to 69": 32}, "modes_that_carry_the_most_heat": [{"branch": 2, "at": "q = (1/5, 0, 0)", "equivalent_wavevectors": 6, "frequency_cm-1": 31, "speed_km_per_s": 3.2, "lifetime_ps": 6.5, "percent_of_heat": 8.1}, {"branch": 1, "at": "q = (1/5, 0, 0)", "equivalent_wavevectors": 6, "frequency_cm-1": 28, "speed_km_per_s": 2.9, "lifetime_ps": 6.2, "percent_of_heat": 6.5}, {"branch": 2, "at": "q = (1/5, 0, 1/9)", "equivalent_wavevectors": 6, "frequency_cm-1": 38, "speed_km_per_s": 3.0, "lifetime_ps": 4.8, "percent_of_heat": 4.3}, {"branch": 2, "at": "q = (0, 1/5, 1/9)", "equivalent_wavevectors": 6, "frequency_cm-1": 37, "speed_km_per_s": 2.8, "lifetime_ps": 5.4, "percent_of_heat": 4.1}, {"branch": 3, "at": "q = (0, 0, 1/9)", "equivalent_wavevectors": 2, "frequency_cm-1": 47, "speed_km_per_s": 6.0, "lifetime_ps": 3.3, "percent_of_heat": 4.0}, {"branch": 2, "at": "q = (1/5, 1/5, 1/9)", "equivalent_wavevectors": 12, "frequency_cm-1": 56, "speed_km_per_s": 2.7, "lifetime_ps": 3.1, "percent_of_heat": 3.7}, {"branch": 1, "at": "q = (0, 1/5, 1/9)", "equivalent_wavevectors": 6, "frequency_cm-1": 36, "speed_km_per_s": 2.8, "lifetime_ps": 4.5, "percent_of_heat": 3.6}, {"branch": 2, "at": "q = (0, 0, 1/9)", "equivalent_wavevectors": 2, "frequency_cm-1": 25, "speed_km_per_s": 3.2, "lifetime_ps": 8.6, "percent_of_heat": 3.0}], "heat_capacity_weighted_anharmonic_linewidth_percent_of_frequency": 6.8, "cubic_forces_at_classical_thermal_displacements_percent_of_harmonic": 21, "four_phonon_percent_of_heat_carrying_phonons_scattering": 25, "tunnelling_percent_of_conductivity": 55}, "structure": {"cell": {"a": 8.3, "c": 5.081}, "sites": [["Sr", "3e", 0.4281, 0, 0], ["Ga", "3f", 0.746, 0, 0.5], ["Nb", "1a", 0, 0, 0], ["Si", "2d", "1/3", "2/3", 0.464], ["O", "2d", "1/3", "2/3", 0.7782], ["O", "6g", 0.0941, 0.2217, 0.7682], ["O", "6g", 0.1668, 0.6927, 0.3305]], "relaxed_in": "r²SCAN", "starting_structure": "a calculated one from the Materials Project"}, "ground_state": {"method": "r²SCAN", "program": "dft", "energy_above_hull_meV_per_atom": 0, "magnetic_order": "none"}, "notes_on_the_results": {"notes": ["The conductivity would be 21% higher without four-phonon scattering, and unchanged in the relaxation-time approximation.", "Our own correction for the longest sound waves, which phono3py's mesh samples poorly, gives 7% of the conductivity.", "The grains' walls are taken to scatter every phonon. The conductivity in grains includes 0.70 W/(m K) of tunnelling, which was calculated again with the walls' scattering added to the modes' widths. The values by axis within one grain include tunnelling.", "Tunnelling isn't calculated again for the mean values without four-phonon scattering and with one isotope of each element, but is held at 0.70 W/(m K).", "By the fitted force constants, the lowest optical mode at Γ is 65 cm⁻¹, with 70% of its kinetic energy on O (67% on O3) and 20% on Sr; and the lowest mode of the waves that double the cell, at M, is 60 cm⁻¹, moving the atoms mostly perpendicular to c, with 32% of its kinetic energy on Sr, 25% on O (15% on O2), 20% on Ga and 18% on Nb. A mode can be low because its atoms are heavy, so these shares needn't show which atom is held most loosely.", "At 600 K its phonons are strongly damped. Heat then also shifts their frequencies, which is left out, and can change the value by a third or more.", "A separate calculation of its harmonic spectrum, by frozen waves, found no imaginary mode at its own wavevectors.", "The remaining notes are on the crystal's structure and ground state.", "Learned potentials relaxed some other structures of this formula and put them higher, and DFT didn't calculate them, so one may still be lower."]}, "run_times": {"this_property": ["Drawing of randomly displaced supercells: 3 s on 4 vCPUs (AMD EPYC).", "r²SCAN single point, 56 runs: from 7 s (115 atoms, 2 k-points) to 26 s (115 atoms, 2×2×2 k-mesh) on 16 vCPUs (AMD EPYC), summing to 12 min.", "r²SCAN single point, 10 runs: from 17 s (92 atoms, 2 k-points) to 25 s (69 atoms, 4 k-points) on 4 vCPUs (AMD EPYC), summing to 3.8 min.", "r²SCAN DFPT permittivity and Born charges with their ground state (23 atoms, 36 k-points, further k-points of its own for the field's response): 17 s on 16 vCPUs (AMD EPYC).", "phono3py and FourPhonon, phonon Boltzmann transport with three-phonon scattering and randomly sampled four-phonon processes, after a fit of force constants to given forces (23 atoms, 225 three-phonon q-points): 3.2 min on 16 vCPUs (AMD EPYC).", "Together these used 4.5 vCPU-hours."]}}